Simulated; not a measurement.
{"material": "amorphous Zr₀.₇Si₀.₃O₂ on SiGe", "family": "amorphous insulators on silicon, germanium and other cubic channels", "design": {"channel": "SiGe", "host": "Zr", "guest": "Si", "share": 0.3, "nitrogen": 0}, "what": "one periodic stack of amorphous Zr₀.₇Si₀.₃O₂ and SiGe(001), with two interfaces", "formula": "Zr28Ge44O96Si56", "method": "A stack is periodic, with two abrupt interfaces on SiGe(001), and has no native oxide, interlayer, hydrogen or fixed charge. The insulator has just enough extra anions to take the electrons of the faces' cut bonds. The channel is an unstrained, ordered cell of eight atoms, and not a random alloy. The insulator was melted and quenched between the faces by the learned potential PET-MAD, with every mass set to 25 u, under restraints that keep the channel whole, its back bonds free of anions, the anions apart and the film unpolarised. Then r²SCAN relaxed it for up to about eight steps at one k-point, with the channel's inner planes held, and lined up the two sides by the potentials at their atoms. The insulator's edges are medians over 6 cells of the glass alone, which PET-MAD quenched and r²SCAN relaxed. They are from PBE0 with 1/ε∞ of exact exchange, in one snapshot of PET-MAD's zero-point and 300 K vibrations. The channel's edges are HSE06's at r²SCAN's lattice, with the valence edge raised as spin–orbit coupling raises r²SCAN's. The code is our DFT code, but for the channel's lattice and spin–orbit shift and the glass's ε∞, which are VASP's.", "check_against_measurements": {"summary": "This method failed its check, against internal photoemission from one group on 12 channels and photoemission from seven groups on silicon. Between channels, a change in the insulator's conduction edge over the channel's valence edge was 0.68 eV off (root mean square), where 0.5 was allowed and predicting no change gives 0.70. A change of insulator was 0.69 eV off for electrons, against 0.64, and 0.87 for holes, against 0.92. Without silica, both were about twice as far off as predicting no change. Against internal photoemission, the conduction edges of insulators other than silica lay 0.5 eV too low on silicon, on average, and 0.5 eV too high on germanium. Barriers for holes were 0.7 eV too high on average, and Al₂O₃'s and HfO₂'s on silicon 0.9 to 2.3 eV too high. Nine of the alloy channels weren't compared, SiGe among them. The channel's gap, which the barrier for electrons subtracts, is unchecked, as are the density, the permittivity and the bonds.", "properties": {}}, "caveats": ["The potential feels no long-range field, and it sets where the ions near the interface end up, and so the interface's dipole. Melting eight pairs again in r²SCAN moved their mean barriers by up to 0.7 eV, and the standard errors leave that out.", "A stack has a gap if r²SCAN gives it over 0.3 eV at its one k-point. The others are averaged in, and the mean is unsound if they are the majority.", "By our own rule, a cell is partly crystallised if its cations' strongest Bragg peak is over half a perfect crystal's. Glassy ones have 0.15 to 0.4 of it, and some lie between.", "The hybrid's gaps of these glasses can miss those of real films by about 2 eV either way. Silica's is 9.9 eV against a measured 8.9 (Afanas'ev and Stesmans, 2000)."], "this_stack": {"electron_barrier_ev": 1.93, "hole_barrier_ev": 3.414, "r2scan_gap_at_one_k_point_ev": 0.645}, "mean_of_all_stacks": {"electron_barrier_ev": 1.697, "hole_barrier_ev": 3.646, "percent_with_a_gap": 90.0}, "partly_crystallised": false, "strongest_bragg_peak_of_the_cations": 0.215, "mean_atom_of_the_channel_faces": {"bonds_to_insulator_anions": 2.0, "bonds_to_insulator_cations": 0.0, "bonds_along_the_face": 0.0, "share_with_under_four_bonds": 0.125}, "largest_force_left_ev_angstrom": 0.211, "quench_ps": 13.8, "structure_from_learned_potential": {"lattice_angstrom": [[11.106, 0.0, 0.0], [0.0, 11.106, 0.0], [0.0, 0.0, 31.101]], "sites_fractional": [["Si", 0.9931, 0.9722, 0.4443], ["Ge", 0.2834, 0.2682, 0.4431], ["Si", 0.9854, 0.4869, 0.4348], ["Ge", 0.2716, 0.764, 0.4396], ["Si", 0.4654, 0.9879, 0.4491], ["Ge", 0.791, 0.2656, 0.452], ["Si", 0.4958, 0.4803, 0.4457], ["Ge", 0.7587, 0.7933, 0.4476], ["Si", 0.134, 0.3774, 0.4004], ["Ge", 0.3818, 0.1215, 0.3978], ["Si", 0.1238, 0.8709, 0.398], ["Ge", 0.3961, 0.623, 0.4006], ["Si", 0.6308, 0.366, 0.4055], ["Ge", 0.8911, 0.1223, 0.4035], ["Si", 0.6151, 0.8939, 0.403], ["Ge", 0.8696, 0.6397, 0.4033], ["Si", 0.007, 0.2511, 0.3576], ["Ge", 0.2451, 0.0021, 0.3557], ["Si", 0.0023, 0.7478, 0.356], ["Ge", 0.2543, 0.5079, 0.3571], ["Si", 0.5093, 0.2497, 0.3573], ["Ge", 0.7492, 0.0088, 0.3585], ["Si", 0.5101, 0.756, 0.3573], ["Ge", 0.7459, 0.4992, 0.3593], ["Si", 0.1223, 0.125, 0.3125], ["Ge", 0.3778, 0.375, 0.3125], ["Si", 0.1223, 0.625, 0.3125], ["Ge", 0.3778, 0.875, 0.3125], ["Si", 0.6223, 0.125, 0.3125], ["Ge", 0.8778, 0.375, 0.3125], ["Si", 0.6223, 0.625, 0.3125], ["Ge", 0.8778, 0.875, 0.3125], ["Si", 0.0027, 0.0, 0.2678], ["Ge", 0.2472, 0.25, 0.2678], ["Si", 0.0027, 0.5, 0.2678], ["Ge", 0.2472, 0.75, 0.2678], ["Si", 0.5027, 0.0, 0.2678], ["Ge", 0.7472, 0.25, 0.2678], ["Si", 0.5027, 0.5, 0.2678], ["Ge", 0.7472, 0.75, 0.2678], ["Si", 0.1223, 0.375, 0.2232], ["Ge", 0.3778, 0.125, 0.2232], ["Si", 0.1223, 0.875, 0.2232], ["Ge", 0.3778, 0.625, 0.2232], ["Si", 0.6223, 0.375, 0.2232], ["Ge", 0.8778, 0.125, 0.2232], ["Si", 0.6223, 0.875, 0.2232], ["Ge", 0.8778, 0.625, 0.2232], ["Si", 0.0027, 0.25, 0.1785], ["Ge", 0.2472, 0.0, 0.1785], ["Si", 0.0027, 0.75, 0.1785], ["Ge", 0.2472, 0.5, 0.1785], ["Si", 0.5027, 0.25, 0.1785], ["Ge", 0.7472, 0.0, 0.1785], ["Si", 0.5027, 0.75, 0.1785], ["Ge", 0.7472, 0.5, 0.1785], ["Si", 0.1223, 0.125, 0.1339], ["Ge", 0.3778, 0.375, 0.1339], ["Si", 0.1223, 0.625, 0.1339], ["Ge", 0.3778, 0.875, 0.1339], ["Si", 0.6223, 0.125, 0.1339], ["Ge", 0.8778, 0.375, 0.1339], ["Si", 0.6223, 0.625, 0.1339], ["Ge", 0.8778, 0.875, 0.1339], ["Si", 0.9939, 0.0078, 0.092], ["Ge", 0.2485, 0.2492, 0.0874], ["Si", 0.0117, 0.4922, 0.0878], ["Ge", 0.2534, 0.7467, 0.0857], ["Si", 0.5062, 0.9989, 0.0884], ["Ge", 0.7476, 0.2489, 0.0877], ["Si", 0.4965, 0.511, 0.0907], ["Ge", 0.748, 0.7509, 0.089], ["Si", 0.1123, 0.3542, 0.0381], ["Ge", 0.3922, 0.133, 0.0421], ["Si", 0.1095, 0.8782, 0.0512], ["Ge", 0.4069, 0.6382, 0.0359], ["Si", 0.6153, 0.3874, 0.0496], ["Ge", 0.8919, 0.1371, 0.0408], ["Si", 0.6004, 0.8549, 0.0429], ["Ge", 0.8942, 0.6306, 0.0478], ["Si", 0.0243, 0.2233, 0.9688], ["Ge", 0.2164, 0.0238, 0.0114], ["Si", 0.9836, 0.7777, 0.0013], ["Ge", 0.2846, 0.4658, 0.0076], ["Si", 0.51, 0.2776, 0.9971], ["Ge", 0.7724, 0.9594, 0.0185], ["Si", 0.538, 0.661, 0.9661], ["Ge", 0.7424, 0.5233, 0.0104], ["Zr", 0.2357, 0.9707, 0.9156], ["Zr", 0.2886, 0.277, 0.6354], ["O", 0.1114, 0.8472, 0.8003], ["O", 0.7595, 0.7776, 0.6749], ["O", 0.8002, 0.2286, 0.508], ["O", 0.2802, 0.9234, 0.9728], ["Zr", 0.7477, 0.3893, 0.7216], ["Zr", 0.501, 0.4521, 0.6657], ["O", 0.3468, 0.5594, 0.7609], ["Si", 0.0718, 0.5318, 0.8473], ["Si", 0.7506, 0.7171, 0.8549], ["O", 0.7115, 0.3449, 0.8965], ["Zr", 0.7398, 0.0931, 0.723], ["Si", 0.9254, 0.523, 0.558], ["O", 0.1891, 0.6887, 0.4806], ["O", 0.8193, 0.5762, 0.7095], ["O", 0.9112, 0.1143, 0.7555], ["O", 0.8851, 0.8868, 0.4614], ["O", 0.3305, 0.1068, 0.8171], ["Zr", 0.5096, 0.5465, 0.7823], ["O", 0.6992, 0.4319, 0.6544], ["O", 0.8342, 0.4645, 0.7795], ["Zr", 0.4328, 0.7397, 0.6414], ["Zr", 0.6557, 0.1966, 0.628], ["Si", 0.2183, 0.876, 0.5783], ["O", 0.2926, 0.9607, 0.5448], ["O", 0.249, 0.5159, 0.9531], ["O", 0.5709, 0.1159, 0.5782], ["Zr", 0.1717, 0.655, 0.9184], ["O", 0.3722, 0.8789, 0.46], ["Zr", 0.4606, 0.7885, 0.8668], ["Zr", 0.2515, 0.9664, 0.6817], ["O", 0.6625, 0.0319, 0.6615], ["O", 0.2154, 0.7333, 0.7289], ["O", 0.4984, 0.0772, 0.4879], ["O", 0.2104, 0.7369, 0.5632], ["O", 0.0629, 0.6715, 0.8649], ["O", 0.1908, 0.4917, 0.8757], ["O", 0.3434, 0.1177, 0.6687], ["Zr", 0.2708, 0.355, 0.9148], ["O", 0.5775, 0.4622, 0.7279], ["Zr", 0.9608, 0.0627, 0.6143], ["O", 0.4731, 0.6051, 0.8468], ["O", 0.145, 0.5159, 0.7112], ["O", 0.3424, 0.4443, 0.6105], ["O", 0.3858, 0.3877, 0.4549], ["Zr", 0.57, 0.2332, 0.8023], ["Si", 0.926, 0.1153, 0.809], ["O", 0.6313, 0.7988, 0.8523], ["O", 0.3523, 0.5954, 0.678], ["O", 0.9514, 0.3803, 0.5506], ["O", 0.8786, 0.9864, 0.826], ["Si", 0.2644, 0.594, 0.7198], ["O", 0.7214, 0.5755, 0.8635], ["O", 0.301, 0.1585, 0.9002], ["O", 0.5082, 0.2989, 0.6289], ["Si", 0.1794, 0.6319, 0.5288], ["O", 0.5987, 0.6971, 0.7586], ["O", 0.8256, 0.735, 0.8083], ["O", 0.6716, 0.6547, 0.9868], ["O", 0.7198, 0.7092, 0.5914], ["O", 0.697, 0.9163, 0.7445], ["O", 0.451, 0.3537, 0.5407], ["O", 0.5268, 0.8475, 0.6055], ["O", 0.6121, 0.4103, 0.8196], ["Zr", 0.032, 0.1987, 0.7019], ["O", 0.7205, 0.2453, 0.7667], ["O", 0.0013, 0.1588, 0.5557], ["O", 0.5335, 0.1499, 0.8578], ["O", 0.9593, 0.4576, 0.8649], ["Zr", 0.7635, 0.6026, 0.644], ["O", 0.1193, 0.2803, 0.6537], ["O", 0.0929, 0.9536, 0.5786], ["O", 0.4323, 0.3107, 0.7759], ["Si", 0.099, 0.8005, 0.7502], ["O", 0.0602, 0.7219, 0.9617], ["O", 0.1068, 0.0947, 0.9708], ["O", 0.5192, 0.5307, 0.9431], ["O", 0.6297, 0.249, 0.9659], ["O", 0.1115, 0.9336, 0.7284], ["Zr", 0.7693, 0.745, 0.7438], ["O", 0.8392, 0.9505, 0.5983], ["Zr", 0.8114, 0.3985, 0.8389], ["Zr", 0.3717, 0.1926, 0.7323], ["Si", 0.8859, 0.2523, 0.5498], ["Si", 0.3974, 0.1068, 0.8638], ["O", 0.2741, 0.5218, 0.5342], ["Zr", 0.164, 0.0897, 0.5328], ["Zr", 0.9875, 0.5231, 0.7417], ["O", 0.2637, 0.201, 0.4942], ["O", 0.5104, 0.7628, 0.9319], ["Zr", 0.1924, 0.0247, 0.7864], ["O", 0.0708, 0.1166, 0.817], ["O", 0.4878, 0.5855, 0.567], ["O", 0.5693, 0.6221, 0.6513], ["O", 0.0813, 0.5281, 0.7963], ["O", 0.8969, 0.3892, 0.4549], ["O", 0.3364, 0.9968, 0.7412], ["O", 0.4253, 0.8424, 0.8039], ["Zr", 0.5592, 0.4739, 0.884], ["O", 0.8443, 0.7764, 0.8884], ["O", 0.6873, 0.7711, 0.4967], ["Zr", 0.6485, 0.6362, 0.5355], ["O", 0.8839, 0.1201, 0.6732], ["O", 0.437, 0.8444, 0.693], ["O", 0.0815, 0.933, 0.8897], ["O", 0.2799, 0.7792, 0.8989], ["O", 0.3967, 0.967, 0.8807], ["O", 0.1028, 0.047, 0.6575], ["Zr", 0.4432, 0.1746, 0.542], ["Zr", 0.9687, 0.8478, 0.8515], ["O", 0.9088, 0.5559, 0.608], ["O", 0.3839, 0.3393, 0.9755], ["O", 0.978, 0.7241, 0.7403], ["O", 0.2849, 0.183, 0.5781], ["O", 0.2728, 0.8586, 0.6272], ["O", 0.7961, 0.4341, 0.9672], ["O", 0.8172, 0.2168, 0.5942], ["O", 0.0758, 0.0284, 0.4812], ["O", 0.8817, 0.2254, 0.949], ["O", 0.8754, 0.8694, 0.9869], ["O", 0.1059, 0.3003, 0.9356], ["O", 0.6715, 0.2393, 0.6924], ["O", 0.4181, 0.367, 0.8798], ["O", 0.0407, 0.5884, 0.5344], ["Si", 0.757, 0.3085, 0.9451], ["O", 0.5409, 0.0944, 0.753], ["Zr", 0.6944, 0.8781, 0.6253], ["O", 0.1855, 0.1682, 0.7402], ["Zr", 0.502, 0.8987, 0.752], ["O", 0.8655, 0.2284, 0.8328], ["O", 0.3648, 0.3402, 0.6932], ["Si", 0.3921, 0.475, 0.5619], ["O", 0.801, 0.5461, 0.5315], ["O", 0.9389, 0.3564, 0.714], ["O", 0.5664, 0.5458, 0.4834]]}, "structure_after_r2scan": {"lattice_angstrom": [[11.106, 0.0, 0.0], [0.0, 11.106, 0.0], [0.0, 0.0, 31.101]], "sites_fractional": [["Si", 0.986, 0.9699, 0.443], ["Ge", 0.2744, 0.2642, 0.4431], ["Si", 0.9728, 0.4792, 0.4329], ["Ge", 0.2654, 0.7626, 0.4403], ["Si", 0.4597, 0.9851, 0.4484], ["Ge", 0.7836, 0.2639, 0.4512], ["Si", 0.485, 0.4757, 0.4458], ["Ge", 0.7559, 0.7922, 0.4483], ["Si", 0.1285, 0.3748, 0.4005], ["Ge", 0.3753, 0.1201, 0.398], ["Si", 0.1202, 0.8687, 0.3984], ["Ge", 0.3894, 0.6219, 0.4012], ["Si", 0.6254, 0.3655, 0.4061], ["Ge", 0.885, 0.1217, 0.4031], ["Si", 0.6126, 0.89, 0.4041], ["Ge", 0.8668, 0.6407, 0.404], ["Si", 0.003, 0.2488, 0.357], ["Ge", 0.242, 0.9987, 0.3553], ["Si", 0.0003, 0.7459, 0.3558], ["Ge", 0.251, 0.505, 0.3568], ["Si", 0.506, 0.2475, 0.3573], ["Ge", 0.7454, 0.0047, 0.3581], ["Si", 0.5072, 0.7535, 0.3575], ["Ge", 0.7447, 0.4966, 0.3594], ["Si", 0.1223, 0.125, 0.3125], ["Ge", 0.3778, 0.375, 0.3125], ["Si", 0.1223, 0.625, 0.3125], ["Ge", 0.3778, 0.875, 0.3125], ["Si", 0.6223, 0.125, 0.3125], ["Ge", 0.8778, 0.375, 0.3125], ["Si", 0.6223, 0.625, 0.3125], ["Ge", 0.8778, 0.875, 0.3125], ["Si", 0.0027, 0.0, 0.2678], ["Ge", 0.2472, 0.25, 0.2678], ["Si", 0.0027, 0.5, 0.2678], ["Ge", 0.2472, 0.75, 0.2678], ["Si", 0.5027, 0.0, 0.2678], ["Ge", 0.7472, 0.25, 0.2678], ["Si", 0.5027, 0.5, 0.2678], ["Ge", 0.7472, 0.75, 0.2678], ["Si", 0.1223, 0.375, 0.2232], ["Ge", 0.3778, 0.125, 0.2232], ["Si", 0.1223, 0.875, 0.2232], ["Ge", 0.3778, 0.625, 0.2232], ["Si", 0.6223, 0.375, 0.2232], ["Ge", 0.8778, 0.125, 0.2232], ["Si", 0.6223, 0.875, 0.2232], ["Ge", 0.8778, 0.625, 0.2232], ["Si", 0.0027, 0.25, 0.1785], ["Ge", 0.2472, 0.0, 0.1785], ["Si", 0.0027, 0.75, 0.1785], ["Ge", 0.2472, 0.5, 0.1785], ["Si", 0.5027, 0.25, 0.1785], ["Ge", 0.7472, 0.0, 0.1785], ["Si", 0.5027, 0.75, 0.1785], ["Ge", 0.7472, 0.5, 0.1785], ["Si", 0.1223, 0.125, 0.1339], ["Ge", 0.3778, 0.375, 0.1339], ["Si", 0.1223, 0.625, 0.1339], ["Ge", 0.3778, 0.875, 0.1339], ["Si", 0.6223, 0.125, 0.1339], ["Ge", 0.8778, 0.375, 0.1339], ["Si", 0.6223, 0.625, 0.1339], ["Ge", 0.8778, 0.875, 0.1339], ["Si", 0.9944, 0.007, 0.0918], ["Ge", 0.2484, 0.2494, 0.0881], ["Si", 0.0116, 0.492, 0.089], ["Ge", 0.2536, 0.7456, 0.0866], ["Si", 0.5056, 0.9977, 0.0889], ["Ge", 0.7482, 0.2489, 0.0877], ["Si", 0.4954, 0.5113, 0.0908], ["Ge", 0.7479, 0.7492, 0.0894], ["Si", 0.1105, 0.3544, 0.0399], ["Ge", 0.3868, 0.1278, 0.0426], ["Si", 0.1078, 0.8724, 0.0521], ["Ge", 0.4039, 0.6388, 0.0356], ["Si", 0.6112, 0.3833, 0.0504], ["Ge", 0.8856, 0.1307, 0.0394], ["Si", 0.5917, 0.8472, 0.0439], ["Ge", 0.8887, 0.623, 0.0478], ["Si", 0.006, 0.2049, 0.9727], ["Ge", 0.2134, 0.0151, 0.0116], ["Si", 0.9792, 0.7721, 0.0037], ["Ge", 0.2786, 0.4638, 0.009], ["Si", 0.5001, 0.2745, 0.9991], ["Ge", 0.7653, 0.9509, 0.0214], ["Si", 0.528, 0.6463, 0.9666], ["Ge", 0.7355, 0.5164, 0.0099], ["Zr", 0.2172, 0.9602, 0.9165], ["Zr", 0.2732, 0.2662, 0.6339], ["O", 0.0914, 0.8363, 0.7992], ["O", 0.7437, 0.7674, 0.6742], ["O", 0.7879, 0.2212, 0.5072], ["O", 0.2771, 0.9173, 0.9722], ["Zr", 0.7299, 0.3783, 0.7205], ["Zr", 0.4821, 0.4434, 0.6658], ["O", 0.3268, 0.5511, 0.7607], ["Si", 0.0524, 0.5164, 0.8477], ["Si", 0.7321, 0.7038, 0.8538], ["O", 0.695, 0.3354, 0.8972], ["Zr", 0.7229, 0.0818, 0.7213], ["Si", 0.907, 0.5151, 0.5568], ["O", 0.1792, 0.686, 0.4809], ["O", 0.7997, 0.5645, 0.7093], ["O", 0.891, 0.1008, 0.7555], ["O", 0.8804, 0.8862, 0.4633], ["O", 0.3062, 0.0925, 0.8174], ["Zr", 0.4888, 0.5321, 0.7825], ["O", 0.6797, 0.4241, 0.6534], ["O", 0.8162, 0.4498, 0.7788], ["Zr", 0.4153, 0.7275, 0.638], ["Zr", 0.6383, 0.1861, 0.626], ["Si", 0.1957, 0.8627, 0.5774], ["O", 0.2712, 0.9434, 0.5434], ["O", 0.2375, 0.508, 0.9537], ["O", 0.5541, 0.1122, 0.576], ["Zr", 0.1558, 0.6432, 0.9185], ["O", 0.3673, 0.8761, 0.4613], ["Zr", 0.4423, 0.7766, 0.8663], ["Zr", 0.2332, 0.9533, 0.6805], ["O", 0.6447, 0.0226, 0.6598], ["O", 0.1967, 0.7248, 0.7281], ["O", 0.4908, 0.0749, 0.4877], ["O", 0.1809, 0.723, 0.5645], ["O", 0.0463, 0.6568, 0.8648], ["O", 0.1688, 0.4741, 0.8769], ["O", 0.3219, 0.1076, 0.6685], ["Zr", 0.2504, 0.3429, 0.9172], ["O", 0.5573, 0.4469, 0.7277], ["Zr", 0.9456, 0.0523, 0.6126], ["O", 0.4543, 0.5919, 0.8467], ["O", 0.1261, 0.5072, 0.7112], ["O", 0.3268, 0.4363, 0.6107], ["O", 0.3784, 0.3806, 0.457], ["Zr", 0.5492, 0.2203, 0.8006], ["Si", 0.904, 0.1015, 0.8089], ["O", 0.6138, 0.7871, 0.8531], ["O", 0.3347, 0.5868, 0.6777], ["O", 0.9344, 0.3721, 0.5523], ["O", 0.8596, 0.9715, 0.8261], ["Si", 0.246, 0.5854, 0.719], ["O", 0.7022, 0.5625, 0.8622], ["O", 0.282, 0.1469, 0.9004], ["O", 0.4897, 0.2869, 0.631], ["Si", 0.1597, 0.6231, 0.5273], ["O", 0.5821, 0.6788, 0.7589], ["O", 0.8054, 0.7216, 0.8072], ["O", 0.6636, 0.6472, 0.9864], ["O", 0.7005, 0.7, 0.5917], ["O", 0.6737, 0.9054, 0.7433], ["O", 0.4428, 0.3578, 0.5422], ["O", 0.5104, 0.8411, 0.6059], ["O", 0.5913, 0.396, 0.8199], ["Zr", 0.014, 0.1887, 0.7004], ["O", 0.7001, 0.2336, 0.7653], ["O", 0.9894, 0.1508, 0.5548], ["O", 0.5113, 0.1407, 0.8567], ["O", 0.9383, 0.4432, 0.8648], ["Zr", 0.7468, 0.593, 0.6433], ["O", 0.103, 0.267, 0.6521], ["O", 0.0738, 0.9445, 0.5779], ["O", 0.4095, 0.2993, 0.7761], ["Si", 0.079, 0.7904, 0.7489], ["O", 0.0539, 0.7171, 0.9633], ["O", 0.097, 0.0789, 0.9718], ["O", 0.515, 0.5126, 0.9455], ["O", 0.617, 0.2416, 0.9675], ["O", 0.0905, 0.9236, 0.7273], ["Zr", 0.7476, 0.7338, 0.7433], ["O", 0.8242, 0.9392, 0.5978], ["Zr", 0.7909, 0.3848, 0.8383], ["Zr", 0.3482, 0.1842, 0.7315], ["Si", 0.8729, 0.2427, 0.5491], ["Si", 0.3763, 0.0947, 0.8634], ["O", 0.2543, 0.5136, 0.5346], ["Zr", 0.1538, 0.0806, 0.532], ["Zr", 0.9686, 0.5121, 0.7416], ["O", 0.2571, 0.1959, 0.4948], ["O", 0.4943, 0.7424, 0.9308], ["Zr", 0.168, 0.0152, 0.7858], ["O", 0.0487, 0.1062, 0.8178], ["O", 0.4622, 0.5918, 0.5693], ["O", 0.552, 0.6138, 0.6521], ["O", 0.0621, 0.5116, 0.7965], ["O", 0.8901, 0.3874, 0.4583], ["O", 0.3135, 0.9869, 0.7406], ["O", 0.4101, 0.8315, 0.803], ["Zr", 0.5413, 0.4617, 0.8849], ["O", 0.8281, 0.7598, 0.8874], ["O", 0.683, 0.7653, 0.4973], ["Zr", 0.6305, 0.633, 0.5346], ["O", 0.8694, 0.1047, 0.6727], ["O", 0.4151, 0.8329, 0.6913], ["O", 0.0623, 0.9173, 0.8908], ["O", 0.2634, 0.7675, 0.8992], ["O", 0.3784, 0.9555, 0.8807], ["O", 0.0863, 0.0354, 0.6564], ["Zr", 0.4314, 0.1786, 0.5386], ["Zr", 0.9526, 0.8346, 0.8516], ["O", 0.8931, 0.5512, 0.6069], ["O", 0.3727, 0.3334, 0.978], ["O", 0.9592, 0.7116, 0.7401], ["O", 0.2768, 0.1734, 0.5766], ["O", 0.2535, 0.8467, 0.6258], ["O", 0.7869, 0.4231, 0.9674], ["O", 0.8028, 0.2039, 0.5931], ["O", 0.0689, 0.0288, 0.4796], ["O", 0.8657, 0.2121, 0.949], ["O", 0.8698, 0.8623, 0.9903], ["O", 0.0902, 0.2889, 0.9418], ["O", 0.6631, 0.2286, 0.6901], ["O", 0.3994, 0.3576, 0.883], ["O", 0.0205, 0.5771, 0.5306], ["Si", 0.7441, 0.2984, 0.9453], ["O", 0.5172, 0.0859, 0.7511], ["Zr", 0.6797, 0.8677, 0.6244], ["O", 0.1628, 0.1609, 0.7408], ["Zr", 0.4786, 0.8903, 0.7499], ["O", 0.8388, 0.2125, 0.8327], ["O", 0.3435, 0.3317, 0.6927], ["Si", 0.3743, 0.475, 0.5625], ["O", 0.7798, 0.5367, 0.5321], ["O", 0.9209, 0.3449, 0.7132], ["O", 0.5456, 0.5422, 0.4857]]}, "definitions": "The barrier for holes is the channel's valence edge less the insulator's, and that for electrons is the insulator's conduction edge less the channel's. By our own rule, the glass's valence edge passes over one filled level for every 20 anions, which in oxides usually puts it 0.2 to 0.7 eV under the highest, and with nitrogen can put it further. Its conduction edge passes over up to as many empty levels that are spread over fewer than ten atoms.", "run_times": ["r²SCAN and HSE06 on the channel's crystal in our DFT code (8 atoms): 40 s on 16 vCPUs (AMD EPYC).", "melt, quench and vibrations of the glass with PET-MAD, 6 runs (102 atoms): 1,764 to 1,959 s each on 4 vCPUs (AMD EPYC).", "r²SCAN relaxation of the glass in our DFT code, 6 runs (102 atoms): 129 to 312 s each on 16 vCPUs (AMD EPYC, Intel Xeon).", "levels of the glass in our DFT code, once with HSE06 and twice with dielectric-dependent PBE0, 6 runs (102 atoms): 191 to 314 s each on 16 vCPUs (AMD EPYC, Intel Xeon).", "melt and quench of the insulator on the channel with PET-MAD, 10 runs (224 atoms): 493 to 1,827 s each on 16 vCPUs (AMD EPYC, Intel Xeon).", "r²SCAN relaxation of the stack in our DFT code, 10 runs (224 atoms): 147 to 304 s each on 16 vCPUs (AMD EPYC, Intel Xeon)."]}